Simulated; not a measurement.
{"formula": "CoBr2", "space_group": "P-3m1", "property": "the gap and the moments in a hybrid functional", "method": {"name": "a hybrid functional, starting from the crystal as relaxed in r²SCAN+U+rVV10 (U = 2.3 eV on Co)", "program": "dft", "settings": {"hybrid": "PBE0"}, "run_in": "PBE0", "as_run": ["The DFT code calculated the crystal as relaxed in r²SCAN+U+rVV10, with no atom moved and in its magnetic order, in PBE0, which has 25% exact exchange at every range, with the rest of exchange and correlation from PBE."], "in_general": "Bands and any moments are made self-consistent in the hybrid from the ground state's magnetic order, with atoms held and without spin–orbit coupling. The less a crystal screens, the more exact exchange it needs. In our tests against 125 nonmagnetic solids' measured gaps, HSE06 was mostly nearer where PBE0 gave under 5 eV, which averaged 0.5 too wide. PBE0 was nearer above. Beyond 6.5 eV both fell short. The DFT code gives the levels and the moments, and our own scripts find the band edges among them."}, "structure": {"cell": {"a": 3.745, "c": 6.101}, "sites": [["Co", "1a", 0, 0, 0], ["Br", "2d", "1/3", "2/3", 0.2356]], "relaxed_in": "r²SCAN+U+rVV10 (U = 2.3 eV on Co)", "starting_structure": "a calculated one from the Materials Project"}, "values": {"band_gap_by_PBE0_in_eV": 4.29}, "notes_on_the_results": {"notes": ["The DFT code calculated the crystal as relaxed in r²SCAN+U+rVV10, with no atom moved and in its magnetic order, in PBE0, which has 25% exact exchange at every range, with the rest of exchange and correlation from PBE.", "Band gap (PBE0): 4.29 eV, direct. That is in the zone of the magnetic cell, which is twice as large as the crystal's primitive cell and folds its bands. r²SCAN+U+rVV10's own gap is 2.66 eV, and direct.", "Moments in PBE0: Co 2.68 (2.66 before) μB, with a net moment of 0.00 μB per formula unit."]}, "run_times": {"this_calculation": ["PBE0 single point with band energies (6 atoms, 72 k-points, bands at 1 k-point, spin-polarised): 73 s on 16 vCPUs (Intel Xeon)."]}}